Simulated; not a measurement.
{"formula": "Cd3(AsO4)2", "space_group": "P2_1/c", "property": "point defect", "of": {"defect": "Mo on As's site", "site": ["As", "4e", 0.3931, 0.0877, 0.187]}, "method": {"name": "HSE06 supercell at one k-point, with the atoms held where r²SCAN left them after a search in PBEsol, and corrected for its size", "program": "VASP 6.6.1, with our DFT code for the band gap and the permittivities, and pydefect 0.10.1 for the correction"}, "notes": ["Charges from +1 to −1 were calculated, in a supercell of 104 atoms whose images lie 10.6 Å apart. There, at one mean-value k-point, away from Γ, VASP relaxed eleven defect structures with PBEsol, and then, with r²SCAN, the best at each charge that the defect held. A relaxation stops, often at its first step in the second functional, once it is predicted to gain under 4 meV more in the first or 8 meV in the second, and that gain is counted. One that runs out of steps may have up to 50 meV left. The size correction (after Kumagai and Oba) uses a static permittivity of 10.3 to 11.6 by axis. Of two sites it is on the one that is lowest at a charge of +1, by 0.13 eV in PBEsol. Its other charges were started only there, and on another site its levels may differ.", "Only the nearest neighbours are listed, so longer bonds may be left out.", "The remaining notes are on the crystal's structure and ground state.", "The gap of an oxide of Zn, Cd, In or tetravalent Sn in r²SCAN is often half the real one."], "caution": "Some of these results are doubtful; see the notes after them.", "values": {"host_band_gap_eV": 3.5, "stable_charges": [1, 0], "transition_levels": [{"charges": "+1/0", "above_valence_band_eV": 3.47, "below_conduction_band_eV": 0.04, "kind": "shallow donor"}]}, "structure": {"cell": {"a": 9.283, "b": 12.048, "c": 6.634, "beta": 98.36}, "sites": [["Cd", "4e", 0.0513, 0.1165, 0.1557], ["Cd", "4e", 0.2817, 0.0809, 0.666], ["Cd", "4e", 0.356, 0.692, 0.6305], ["As", "4e", 0.082, 0.6366, 0.8922], ["As", "4e", 0.3931, 0.0877, 0.187], ["O", "4e", 0.0764, 0.2043, 0.5972], ["O", "4e", 0.0787, 0.5669, 0.6697], ["O", "4e", 0.1204, 0.5624, 0.1089], ["O", "4e", 0.2115, 0.7345, 0.8759], ["O", "4e", 0.2644, 0.0761, 0.9812], ["O", "4e", 0.2921, 0.1341, 0.3617], ["O", "4e", 0.47, 0.5383, 0.7518], ["O", "4e", 0.477, 0.6813, 0.3457]], "relaxed_in": "r²SCAN", "starting_structure": "a measured one from the Crystallography Open Database"}, "ground_state": {"method": "r²SCAN", "program": "our DFT code", "energy_above_hull_meV_per_atom": 0, "magnetic_order": "none"}, "notes_on_the_results": {"notes": ["VASP then ran HSE06 on two of the defect's structures and on the perfect cell, with the atoms held. Those are the states that were stable in r²SCAN or might become so, with any other spin that lay lowest in PBEsol but that neither of the two could hold, and the hybrid hasn't tested any other charge. The valence-band top is the perfect cell's highest level, moved by r²SCAN's step from its k-point to the true top, and the gap of 3.5 eV is HSE06's by our DFT code.", "As the Fermi level rises through the gap, the defect's charge goes from +1 to 0. (+1/0) is shallow: no deeper state of its electron was found, and a hydrogen-like model with a calculated band mass of 0.32 free-electron masses binds it by roughly 0.037 eV. No negative state was found to be stable in the gap.", "Counting from the valence-band top, the study from r²SCAN's energies, in the same gap, has (+1/0) shallow, about 0.037 eV from the conduction-band bottom by a hydrogen-like model.", "At a charge of +1, it has 4 O at 1.75 to 1.81 Å, where As had 4 O at 1.69 Å.", "In HSE06 some of the charge is in a band at a charge of 0, so that state is left out.", "At a charge of +1, HSE06 leaves a force of 1.2 eV/Å, net of any in the perfect cell, on an atom, so that state might gain up to some tenths of an eV by relaxing.", "Where Mo has a partly filled d or f shell, its levels are less sure, since its structures and spins come from semilocal functionals, and a hybrid too can misplace such a shell. At a charge of −1 the extra electrons spread widely from each of the search's usual starting structures that settled in PBEsol, whose conduction band lies too low. So four distorted starting structures were relaxed again at a k-point where that band lies 1.04 eV higher. None gave a settled structure with those electrons localised in the gap. A DX centre isn't ruled out.", "These further numbers aren't settled. A state at a charge of 0 isn't counted, since some of the charge is in a band. If it is counted, then by HSE06's own states, at +1 and 0, (+1/0) lies 0.18 eV inside the conduction band. The energy of so spread an electron depends on the cell. At its one k-point, the perfect crystal's lowest empty level lies 0.42 eV above the conduction-band bottom, and the electron gains up to 0.09 eV by exchange with itself.", "A shallow level's depth isn't the hybrid's own, since the model takes its mass and permittivity from the study in r²SCAN. HSE06 often makes so wide a gap too narrow, by a few tenths of an eV or, in the widest, by over 2 eV, so levels may lie further from one edge or both than is given, and one just inside the true gap may be missed."], "on_the_method": {"known_error": "Twenty donors' levels were 0.13 eV from measured ones on average, but the eight deeper than 0.1 eV were 0.3 off and the worst 1.2."}}, "run_times": {"this_property": ["Our DFT code, r²SCAN single point (52 atoms, 12 k-points): 28 s on 4 vCPUs (AMD EPYC).", "Our DFT code, HSE06 single point with band energies (52 atoms, 12 k-points, bands at 1 k-point): 5.1 min on 32 vCPUs (AMD EPYC).", "Our DFT code, r²SCAN single point with band energies (52 atoms, 45 k-points, bands at 4 k-points): 31 s on 16 vCPUs (AMD EPYC).", "Our DFT code, r²SCAN DFPT Γ-point phonons, permittivity and Born charges with their ground state (52 atoms, 24 k-points, further k-points of its own for the field's response): 10 min on 16 vCPUs (AMD EPYC).", "pydefect, finite-size charge corrections, 11 runs: 2 to 3 s each on 4 vCPUs (AMD EPYC), summing to 30 s.", "Its runs, timed or not, include those on the perfect crystal, and the semilocal search for the defect's structures."]}}